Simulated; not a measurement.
{"formula": "SrSO4", "space_group": "Pnma", "property": "the elastic constants, and the bulk, shear and Young's moduli", "method": {"name": "small strains, starting from the crystal as relaxed in rev-vdW-DF2", "program": "VASP 6.6.1", "run_in": "rev-vdW-DF2", "as_run": ["VASP strained the relaxed crystal, in rev-vdW-DF2."], "in_general": "The cell is strained slightly along each independent direction, its atoms are relaxed, and the elastic constants are read from the stresses, in the ground state's own method and magnetic order. The moduli are Hill's means for a dense polycrystal at 0 K. They say how a perfect crystal gives at first, and nothing of when it yields or breaks. Our DFT code, VASP or ABINIT gives the forces and stresses, and our own scripts fit the constants to them. Outside our DFT code they also relax the atoms, and they correct VASP's stress for its cutoff."}, "notes": ["VASP strained the relaxed crystal, in rev-vdW-DF2."], "caution": "Some of these results are doubtful; see the notes after them.", "values": {"bulk_modulus_in_GPa": null, "shear_modulus_in_GPa": null, "Young's_modulus_in_GPa": null}, "structure": {"cell": {"a": 8.367, "b": 5.357, "c": 6.888}, "sites": [["Sr", "4c", 0.1834, 0.25, 0.1575], ["S", "4c", 0.0632, 0.25, 0.6843], ["O", "4c", 0.1971, 0.25, 0.5417], ["O", "4c", 0.405, 0.25, 0.9104], ["O", "8d", 0.0784, 0.0231, 0.8118]], "relaxed_in": "rev-vdW-DF2", "starting_structure": "a measured one from the Crystallography Open Database"}, "notes_on_the_results": {"notes": ["Stiffness: a strain of about 1% moves atoms by up to 0.19 Å, too far for the stresses to be taken as linear in it, so there are no reliable elastic constants. The crystal is very soft along that motion, or unstable. Atoms of the site O2 move furthest, one of them roughly along [02−1], under the strain ε₁ = +1%, ε₄ = +1.5% (x along a and y in the plane of a and b).", "A linear fit to the stresses all the same gives, in GPa, C₁₁ = 110, C₁₂ = 50.3, C₁₃ = 48.4, C₂₂ = 96.5, C₂₃ = 35.0, C₃₃ = 124, C₄₄ = −3.2, C₅₅ = 42.1, C₆₆ = 24.0 (atoms relaxed under strains of about 1%, x along a and y in the plane of a and b). By those the crystal would be mechanically unstable. These numbers may be far off, and don't count as results."]}, "run_times": {"this_calculation": ["The learned potential PET-OMat, finite-difference Hessian to precondition DFT's relaxation, 6 runs (24 atoms): 10 to 12 s each on 4 vCPUs (AMD EPYC), summing to 64 s.", "VASP, rev-vdW-DF2 relaxation in a fixed cell for the elastic constants, 6 runs (24 atoms, 72 k-points): from 4.1 min (3 steps) to 36 min (18 steps) on 32 vCPUs, summing to 85 min.", "Together these used 45 vCPU-hours."]}}